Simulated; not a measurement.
{"formula": "BaZnSb2", "space_group": "I4/mmm", "property": "Mössbauer parameters", "of": {"nucleus": "121Sb"}, "method": {"name": "r²SCAN+rVV10", "program": "dft", "known_error": "In our tests its isomer shifts missed 16 measured ones by 0.5 mm/s on average, and its quadrupole couplings missed 83 measured ones of various elements, three of them Sb's, by 10% in the median."}, "notes": ["The parameters are for atoms at rest. Velocities are for the γ ray of 37.13 keV. The coupling is eQVzz, for the ground level's tabulated quadrupole moment Q of −543 mb (Stone, IAEA, INDC(NDS)-0833, 2021). A site's number counts its element's sites in the structure's order.", "The isomer shift is against InSb, from the density at the nucleus by a straight line that is fitted to the measured shifts of 16 sites. In our tests that line put InSb itself at +0.47 mm/s, and not at zero. How well it ranks similar crystals hasn't been tested.", "Spin–orbit coupling is left out, which can move the gradients at and beside Sb. In our tests it moved some heavy elements' by next to nothing, and Bi's in Bi₂Se₃ by over half."], "structure": {"cell": {"a": 4.446, "c": 24.06}, "sites": [["Ba", "4e", 0, 0, 0.1164], ["Zn", "4d", 0, 0.5, 0.25], ["Sb", "4c", 0, 0.5, 0], ["Sb", "4e", 0, 0, 0.3168]], "relaxed_in": "r²SCAN+rVV10", "starting_structure": "a calculated one from the Materials Project"}, "values": {"sites": {"Sb1": {"isomer_shift_mm_per_s": -1.38, "quadrupole_coupling_mm_per_s": 22.33, "Vzz_1e21_V_per_m2": -50.9, "asymmetry": 0.18, "Vzz_axis": "along c"}, "Sb2": {"isomer_shift_mm_per_s": 0.83, "quadrupole_coupling_mm_per_s": 0.77, "Vzz_1e21_V_per_m2": -1.76, "asymmetry": 0, "Vzz_axis": "along c"}}, "mean_isomer_shift_mm_per_s": -0.28}, "ground_state": {"method": "r²SCAN+rVV10", "program": "dft", "energy_above_hull_meV_per_atom": 7, "magnetic_order": "none"}, "notes_on_the_results": {"notes": ["By Löwdin's projections, Sb1's valence shell holds 1.67 s and 3.39 p electrons, of which the p orbital along the axis of Vzz holds 1.47 electrons, and the two across it 0.96 each on average; Sb2's valence shell holds 1.64 s and 4.30 p electrons, of which the p orbital along the axis of Vzz holds 1.46 electrons, and the two across it 1.42 each on average. These counts move charge from anions to cations, so they compare only between sites with like neighbours, and to about 0.03 electron. In our tests such counts followed large changes of a gradient, but not always those of about 10%. In a few test crystals an s electron was worth about −19 mm/s of shift, and a p electron +1.", "The remaining notes are on the crystal's structure and ground state.", "The crystal lies 7 meV per atom above another structure of this formula, one built by analogy in space group Pnma.", "Spin–orbit coupling takes the ground state's density of states at the Fermi level from 0.13 to 0.16 per eV per atom."]}, "run_times": {"this_property": ["r²SCAN+rVV10 single point with electric field gradients, 2 runs (8 atoms): 11 s (800 k-points) and 16 s (1,944 k-points) on 16 vCPUs (AMD EPYC).", "r²SCAN+rVV10 single point (8 atoms, 400 k-points): 29 s on 4 vCPUs (AMD EPYC).", "Together these used 9.1 vCPU-minutes."]}}